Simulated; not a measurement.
{"formula": "GaSe2", "space_group": "P-1", "property": "band gap", "method": {"name": "HSE06, without phonons or spin–orbit coupling, but for the values that name the coupling", "program": "dft", "known_error": "In our tests on 150 semiconductors to which it gave 1 to 4 eV, HSE06 missed the measured gap by 0.3 eV on average, and was up to about 1 eV too narrow in ionic ones."}, "notes": ["HSE06's band edges were sought on its k-mesh, at points where the ground state's bands lie at or near their edges, and where its own levels pointed to a narrower gap. So a place that symmetry doesn't fix is usually taken from those bands, and is only rough.", "Coordinates of k are in the reciprocal axes of the conventional cell."], "values": {"band_gap_eV": 1.51, "gap_type": "indirect", "valence_top_at": "near k = (0.1, −0.47, 0)", "conduction_bottom_at": "near k = (0, −0.15, 0.09)", "least_direct_gap_eV": 1.57, "least_direct_gap_at": "near k = (0.07, −0.5, 0.11)", "band_gap_with_spin_orbit_eV": 1.51}, "structure": {"cell": {"a": 3.874, "b": 5.963, "c": 7.444, "alpha": 112.6, "beta": 100.64, "gamma": 91.3}, "sites": [["Ga", "2i", 0.1842, 0.3622, 0.3104], ["Se", "2i", 0.0975, 0.3033, 0.9743], ["Se", "2i", 0.2774, 0.7881, 0.5628]], "relaxed_in": "r²SCAN+rVV10", "starting_structure": "a calculated one from the Alexandria database"}, "ground_state": {"method": "r²SCAN+rVV10", "program": "dft", "energy_above_hull_meV_per_atom": 98, "band_gap_eV": 0.89, "magnetic_order": "none"}, "notes_on_the_results": {"notes": ["Spin–orbit coupling doesn't change the gap in r²SCAN on this structure, and so is taken not to change HSE06's."]}, "run_times": {"this_property": ["HSE06 single point with band energies (6 atoms, 112 k-points, bands at 6 k-points): 23 s on 16 vCPUs (AMD EPYC).", "r²SCAN single point, 2 runs (6 atoms): 7 s (60 k-points) and 23 s (288 k-points) on 4 vCPUs (AMD EPYC).", "r²SCAN single point with band energies (6 atoms, 160 k-points, bands at 427 k-points): 10 s on 16 vCPUs (AMD EPYC).", "r²SCAN single point with band energies, 2 runs (6 atoms, 160 k-points): 15 s (bands at 44 k-points) and 19 s (bands at 68 k-points) on 4 vCPUs (AMD EPYC).", "r²SCAN+SOC single point with band energies (6 atoms, 112 k-points, with a search for the band edges over many further k-points): 14 s on 16 vCPUs (AMD EPYC).", "Together these used 17 vCPU-minutes.", "Of these, the runs added for a study of the band edges with spin–orbit coupling (methods run: r²SCAN, r²SCAN+SOC) used 11 vCPU-minutes.", "A calculation may also rest on runs that weren't added for it."]}}